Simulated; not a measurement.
{"formula": "Na2Cu2Si4O11·2H2O", "space_group": "P-1", "property": "lattice thermal conductivity", "of": {"temperature_K": 300}, "method": {"name": "harmonic phonons by finite displacements in r²SCAN", "program": "Our DFT code for the forces and phonopy 4.13 for the interpolation, with our own scripts for the force constants and sums", "known_error": "In our tests of r²SCAN, 11 of 136 crystals with a measured structure had an imaginary mode, and in 7 crystals whose lowest mode was at 20i to 73i cm⁻¹, VASP's lay within 9 cm⁻¹ of it."}, "notes": ["The remaining notes are on the crystal's structure and ground state.", "r²SCAN can choose the wrong magnetic order, or give one to a crystal that really has none."], "caution": "Some of these results are doubtful; see the notes after them.", "values": {"conductivity_W_per_m_K": null}, "structure": {"cell": {"a": 5.213, "b": 6.387, "c": 8.583, "alpha": 101.34, "beta": 94.08, "gamma": 102.82}, "sites": [["Na", "2i", 0.1418, 0.6375, 0.2992], ["Cu", "2i", 0.2976, 0.1145, 0.5707], ["H", "2i", 0.3422, 0.7511, 0.0031], ["H", "2i", 0.4139, 0.2878, 0.9074], ["Si", "2i", 0.0342, 0.1185, 0.1877], ["Si", "2i", 0.3846, 0.6625, 0.6678], ["O", "1a", 0, 0, 0], ["O", "2i", 0.01, 0.0487, 0.6962], ["O", "2i", 0.1813, 0.7274, 0.8006], ["O", "2i", 0.2643, 0.4103, 0.5864], ["O", "2i", 0.325, 0.2923, 0.2273], ["O", "2i", 0.3918, 0.8285, 0.5456], ["O", "2i", 0.4134, 0.7376, 0.1077]], "relaxed_in": "r²SCAN", "starting_structure": "a measured one from the Crystallography Open Database"}, "ground_state": {"method": "r²SCAN", "program": "our DFT code", "energy_above_hull_meV_per_atom": 18, "magnetic_order": "antiferromagnetic"}, "notes_on_the_results": {"notes": ["No conductivity was calculated, since the Boltzmann equation needs every phonon to be real.", "There are imaginary modes at 4 of the 8 wavevectors that were calculated. The lowest calculated mode is 90i cm⁻¹ at Γ. It has 52% of its kinetic energy on H and 39% on O. H moves furthest. So the crystal would distort at 0 K, unless zero-point motion prevents it. Heat can make such a structure stable, which harmonic phonons can't show.", "The remaining notes are on the crystal's structure and ground state.", "Without a U, the gap in r²SCAN of a compound with moments on an open d shell can be several times too narrow."]}, "run_times": {"this_property": ["Our DFT code, r²SCAN single point, 356 runs (spin-polarised): from 32 s (50 atoms, 48 k-points) to 2.6 min (100 atoms, 24 k-points) on 16 vCPUs (AMD EPYC), summing to 8.6 h.", "Our DFT code, PBEsol+U single point, 3 runs (50 atoms, spin-polarised): from 13 s (20 k-points) to 34 s (84 k-points) on 16 vCPUs (AMD EPYC), summing to 66 s.", "Our DFT code, PBEsol+U search for the lowest filling of the orbitals (50 atoms, 6 k-points, spin-polarised, light settings): 32 s on 4 vCPUs (AMD EPYC).", "Our DFT code, PBEsol+U relaxation (50 atoms, 20 k-points, spin-polarised, 8 steps): 33 s on 16 vCPUs (AMD EPYC).", "Our DFT code, PBEsol+U single point with band energies, 2 runs (50 atoms, 84 k-points, spin-polarised): 59 s (bands at 47 k-points) and 86 s (bands at 111 k-points) on 16 vCPUs (AMD EPYC).", "Our DFT code, PBEsol+U DFPT permittivity and Born charges with their ground state (50 atoms, 30 k-points, further k-points of its own for the field's response, spin-polarised): 92 s on 16 vCPUs (AMD EPYC).", "phonopy, phonon spectrum and thermal properties from given force constants (25 atoms): 15 s on 4 vCPUs (AMD EPYC).", "phonopy, phonon density of states from given force constants (25 atoms): 6 s on 4 vCPUs (AMD EPYC).", "Together these used 139 vCPU-hours."]}}